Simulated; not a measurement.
{"material": "amorphous C₅₄Si₂₈N₁₈ at 2.683 g/cm³", "family": "covalent amorphous films", "design": {"base": "C", "second": "N", "second_percent": 18, "third": "Si", "third_percent": 28, "fourth": null, "fourth_percent": 0, "packing": 90}, "nominal_atomic_percent": {"C": 54.0, "N": 18.0, "Si": 28.0}, "method": "One cell of this glass, which learned potentials quenched from the melt and DFT then relaxed. One cell's values scatter about the glass's. Springs hindered gas molecules from forming while it was hot, and where there is Si they also hinder any O from bonding to C or H. The density is an input. So fast a quench leaves far more dangling bonds than a real film has, and the composition may really crystallise or unmix. VASP then calculated the cells in r²SCAN+rVV10 at one k-point, without spin. A learned potential proposes how the ions follow a strain or a field, and directions in which it slides are pinned. That can leave one cell's modulus a fifth too high. The moduli are Voigt's averages, an upper bound. Neighbours are counted within 0.4 Å of the sum of their covalent radii but not across four-membered rings, and their means are over the atoms other than hydrogen. The mean bond length averages each kind of bond's median, and leaves out bonds to hydrogen. The formation energy is from the elements' crystals and molecules, with no correction. The electrons' responses are plain r²SCAN's. The spectrum is of independent electrons on a finer mesh, with the empty bands raised by HSE06's shift. The index is at 633 nm, from ε∞ in a finite field, with that spectrum's dispersion.", "check_against_measurements": {"summary": "Against measurements on deposited films, at their measured densities, this method's mean error, and its root-mean-square error in a change, were: Young's modulus 15% high and 31% (9 cases, and 4 with no value); index 31% high and 76% (10 cases, and 7 with no value); dielectric constant κ 4% low and 23% (13 cases, and 1 with no value). Over amorphous materials of all sorts, they were 1% high and 2% for 50 bond lengths, and 1% high and 13% for 53 coordination numbers. The index did no better than predicting no change. No formation energy or thermal conductivity was compared.", "properties": {"Young's modulus": {"bar": "missed, with an error in a change of 31%, against a bar of 22% and 143% for predicting no change", "least_change_taken_as_resolved": "37%"}, "dielectric constant κ": {"bar": "missed, with an error in a change of 23%, against a bar of 15% and 40% for predicting no change", "least_change_taken_as_resolved": "27%"}, "mean bond length": {"bar": "missed, with an error in a change of 2.7% among films, against a bar of 2% and 22% for predicting no change", "least_change_taken_as_resolved": "4%"}, "mean coordination number": {"bar": "missed, with an error in a change of 13% (15% among films), against a bar of 10% and 69% for predicting no change", "least_change_taken_as_resolved": "17%"}}, "failed": {"refractive index": "an error in a change of 76%, against a bar of 3.5% and 18% for predicting no change"}}, "atoms_in_the_cell": {"C": 54, "N": 18, "Si": 28}, "density_g_per_cm3": 2.683, "youngs_modulus_gpa": 271.422, "mean_coordination": 3.42, "mean_bond_length_angstrom": 1.701, "formation_energy_ev_per_atom": -0.03, "pressure_gpa": -2.515, "bulk_modulus_gpa": 172.441, "shear_modulus_gpa": 109.651, "hse06_gap_between_levels_at_gamma_ev": 0.657, "failures": ["It gave no response to a field. Its ε∞ was very uneven or far too large, as a level in the gap can make it, and is left out."], "structure_from_the_learned_potential": {"cubic_cell_side_angstrom": 10.145, "positions_angstrom": {"C": [[7.35, 3.086, 2.604], [1.061, 8.33, 7.05], [6.583, 6.479, 1.916], [9.61, 6.714, 8.264], [1.845, 6.408, 8.475], [5.785, 4.329, 5.706], [5.033, 5.617, 5.895], [8.192, 3.108, 8.067], [6.3, 3.317, 6.637], [3.13, 3.856, 2.124], [1.151, 5.202, 0.778], [1.063, 4.004, 0.156], [1.709, 3.098, 5.684], [8.258, 7.321, 0.087], [4.936, 2.39, 9.957], [2.823, 3.369, 3.487], [3.154, 7.071, 6.549], [4.394, 5.871, 9.961], [7.737, 3.105, 6.694], [7.693, 3.054, 0.258], [6.966, 6.825, 0.642], [3.466, 2.096, 9.578], [3.914, 2.793, 4.046], [3.874, 2.004, 5.171], [4.864, 0.792, 5.144], [4.585, 7.75, 4.759], [9.912, 3.676, 9.66], [5.375, 2.835, 1.065], [8.957, 3.54, 0.536], [2.867, 2.514, 6.154], [5.407, 6.654, 4.945], [4.684, 3.749, 2.043], [1.554, 3.382, 4.198], [5.122, 3.297, 3.424], [7.183, 6.639, 7.983], [9.343, 6.784, 0.943], [7.253, 2.846, 9.108], [6.783, 2.902, 1.354], [2.031, 7.296, 7.451], [8.851, 3.052, 5.726], [6.811, 6.755, 4.484], [5.898, 2.481, 8.901], [4.031, 5.989, 6.834], [9.547, 3.507, 8.31], [0.252, 6.229, 0.311], [6.004, 3.962, 4.415], [8.313, 6.836, 8.774], [3.344, 7.842, 5.401], [2.522, 8.961, 4.691], [3.721, 6.689, 1.094], [5.359, 2.565, 7.559], [7.278, 6.767, 3.189], [6.523, 2.766, 3.772], [0.536, 6.488, 9.077]], "N": [[9.856, 0.844, 3.903], [6.641, 9.696, 0.377], [1.213, 0.043, 9.408], [1.875, 8.863, 1.778], [9.35, 9.889, 1.26], [5.911, 9.772, 7.792], [8.657, 9.687, 8.49], [7.774, 0.498, 5.818], [7.26, 10.118, 3.192], [9.807, 8.227, 3.466], [1.391, 1.523, 1.681], [1.807, 6.406, 3.352], [4.585, 9.484, 2.379], [9.571, 5.192, 3.205], [0.384, 0.57, 6.605], [3.169, 0.137, 7.342], [3.873, 9.345, 9.886], [0.461, 5.479, 5.835]], "Si": [[4.23, 9.431, 4.105], [2.893, 0.34, 9.043], [9.946, 6.944, 6.492], [5.857, 6.808, 9.282], [2.468, 5.647, 1.923], [7.491, 9.474, 7.081], [9.022, 9.776, 3.007], [0.913, 10.14, 0.982], [6.161, 9.845, 1.957], [0.15, 3.835, 6.533], [5.103, 5.506, 1.49], [5.474, 9.055, 9.298], [1.829, 9.775, 6.213], [7.669, 7.242, 6.173], [9.322, 1.288, 5.561], [9.058, 3.717, 2.406], [9.063, 6.769, 2.763], [2.275, 2.754, 0.79], [8.297, 9.265, 0.003], [6.679, 1.044, 4.579], [3.36, 5.313, 8.473], [4.816, 0.64, 6.964], [0.808, 5.181, 4.188], [3.519, 3.043, 7.875], [0.453, 2.175, 3.05], [0.181, 9.709, 8.034], [3.498, 8.558, 1.229], [1.423, 8.139, 3.335]]}}, "structure_relaxed_by_dft": {"cubic_cell_side_angstrom": 10.145, "positions_angstrom": {"C": [[7.393, 3.084, 2.625], [1.062, 8.323, 7.057], [6.585, 6.419, 1.932], [9.622, 6.703, 8.292], [1.847, 6.388, 8.474], [5.771, 4.317, 5.707], [5.001, 5.587, 5.886], [8.204, 3.061, 8.093], [6.335, 3.354, 6.666], [3.175, 3.797, 2.094], [1.163, 5.207, 0.815], [1.082, 4.019, 0.154], [1.717, 3.122, 5.654], [8.26, 7.355, 0.107], [4.982, 2.242, 9.954], [2.82, 3.36, 3.461], [3.161, 7.082, 6.564], [4.394, 5.875, 9.951], [7.736, 3.113, 6.729], [7.716, 3.056, 0.273], [6.978, 6.819, 0.671], [3.477, 2.04, 9.581], [3.917, 2.776, 4.035], [3.858, 1.982, 5.149], [4.859, 0.789, 5.142], [4.574, 7.733, 4.745], [9.929, 3.692, 9.67], [5.453, 2.351, 1.216], [8.979, 3.584, 0.551], [2.854, 2.512, 6.145], [5.391, 6.62, 4.939], [4.737, 3.589, 2.01], [1.566, 3.421, 4.184], [5.132, 3.264, 3.411], [7.199, 6.66, 7.996], [9.355, 6.821, 0.958], [7.276, 2.816, 9.138], [6.869, 2.802, 1.392], [2.048, 7.303, 7.477], [8.846, 3.061, 5.725], [6.8, 6.759, 4.5], [5.877, 2.482, 8.937], [4.013, 5.969, 6.831], [9.569, 3.472, 8.32], [0.279, 6.258, 0.353], [5.991, 3.928, 4.427], [8.324, 6.846, 8.803], [3.34, 7.835, 5.399], [2.52, 8.958, 4.683], [3.76, 6.676, 1.089], [5.349, 2.59, 7.562], [7.265, 6.755, 3.205], [6.545, 2.758, 3.788], [0.545, 6.483, 9.105]], "N": [[9.846, 0.872, 3.883], [6.608, 9.805, 0.359], [1.198, 0.029, 9.403], [1.864, 8.861, 1.767], [9.327, 9.916, 1.252], [5.906, 9.762, 7.772], [8.641, 9.684, 8.47], [7.779, 0.472, 5.779], [7.182, 0.091, 3.11], [9.775, 8.261, 3.464], [1.378, 1.524, 1.667], [1.834, 6.416, 3.358], [4.54, 9.567, 2.347], [9.58, 5.215, 3.209], [0.38, 0.557, 6.576], [3.172, 0.141, 7.329], [3.872, 9.31, 9.861], [0.461, 5.498, 5.858]], "Si": [[4.253, 9.426, 4.049], [2.882, 0.305, 9.033], [9.944, 6.975, 6.507], [5.871, 6.829, 9.305], [2.505, 5.649, 1.922], [7.489, 9.496, 7.076], [8.933, 9.825, 2.984], [0.898, 10.124, 0.98], [5.956, 0.312, 1.82], [0.145, 3.836, 6.539], [5.133, 5.393, 1.449], [5.504, 9.093, 9.326], [1.836, 9.769, 6.206], [7.654, 7.291, 6.203], [9.314, 1.305, 5.546], [9.079, 3.762, 2.414], [9.045, 6.799, 2.772], [2.28, 2.734, 0.762], [8.238, 9.319, 0.019], [6.679, 1.028, 4.542], [3.34, 5.283, 8.48], [4.828, 0.657, 6.961], [0.818, 5.217, 4.199], [3.521, 3.02, 7.89], [0.446, 2.179, 3.022], [0.169, 9.716, 8.027], [3.528, 8.58, 1.253], [1.406, 8.163, 3.325]]}}, "run_times": ["melt and quenches on learned NEPs in LAMMPS, and an anneal on PET-MAD-S 1.6, 6 runs (100 atoms): 5,370 to 5,558 s each on 4 vCPUs (AMD EPYC).", "r²SCAN+rVV10 relaxation in VASP, 4 runs (100 atoms): 353 to 872 s each on 16 vCPUs (AMD EPYC, Intel Xeon).", "r²SCAN response to a field in VASP, with no result, 2 runs: 46 to 2,976 s each on 16 vCPUs (AMD EPYC).", "r²SCAN+rVV10 elastic constants in VASP, 4 runs (100 atoms): 578 to 1,001 s each on 16 vCPUs (AMD EPYC, Intel Xeon).", "HSE06 levels in VASP, 3 runs (100 atoms): 48 to 136 s each on 16 vCPUs (AMD EPYC, Intel Xeon).", "r²SCAN optical spectrum in VASP, 3 runs (100 atoms): 269 to 655 s each on 16 vCPUs (AMD EPYC).", "r²SCAN response to a field in VASP (100 atoms): 1,437 s on 16 vCPUs (AMD EPYC).", "r²SCAN+rVV10 force constants in VASP (100 atoms): 682 s on 16 vCPUs (AMD EPYC)."]}